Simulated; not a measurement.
{"formula": "Cs3Fe2Cl8", "space_group": "C2/m", "property": "magnetic ground state among collinear orders", "method": {"name": "r²SCAN+U+rVV10 (U = 2.5 eV on Fe)", "program": "dft", "known_error": "On oxides and halides with a U in our tests, it told rightly whether a magnet has a net moment or is an antiferromagnet in 158 of 184, missed measured ordered moments by 0.3 μB on average, and gave an order to 10 of 11 that really have none. Its competing phases and elements may have used any of our builds. Put on one zero, their energies agreed within 0.13 meV per atom in nine of ten, but about one magnetic run in fifty ended in another state."}, "notes": ["The moments are spins alone, and a site's is that within a sphere whose radius is about 0.4 of its atom's shortest bond.", "A label such as Cl2 counts that element's sites, in the structure's order.", "With a U, an order of the d orbitals can distort a crystal far more than it really does."], "caution": "Some of these results are doubtful; see the notes after them.", "values": {"magnetic_order": "ferromagnetic", "kind_of_order_is_decided_in_this_method": false, "net_moment_μB_per_formula_unit": 9.0, "magnetisation_T": 0.25, "site_moments_μB": {"Fe": 3.73, "Cl2": 0.09, "Cl3": 0.09, "Cl1": 0.09}, "spin_polarisation_at_fermi_level_percent": -100, "whole_band_gap_of_the_insulating_spin_eV": 5.49, "list_of_orders": [{"order": "parallel spins", "energy_meV_per_magnetic_atom": 0}, {"order": "spins opposed in none of the Fe–Fe pairs at 5.14 Å, none at 5.85 Å and half at 5.92 Å", "energy_meV_per_magnetic_atom": 0.1}, {"order": "spins opposed in none of the Fe–Fe pairs at 5.14 Å, all at 5.85 Å and half at 5.92 Å", "energy_meV_per_magnetic_atom": 0.6}, {"order": "spins opposed in none of the Fe–Fe pairs at 5.14 Å, all at 5.85 Å and all at 5.92 Å", "energy_meV_per_magnetic_atom": 0.7}, {"order": "spins opposed in all of the Fe–Fe pairs at 5.14 Å, none at 5.85 Å and none at 5.92 Å", "energy_meV_per_magnetic_atom": 3.0}]}, "structure": {"cell": {"a": 12.488, "b": 7.157, "c": 10.155, "beta": 113.35}, "sites": [["Cs", "2a", 0, 0, 0], ["Cs", "4i", 0.2068, 0, 0.6205], ["Fe", "4i", 0.4089, 0, 0.2246], ["Cl", "4i", 0.2656, 0, 0.3068], ["Cl", "4i", 0.3288, 0, 0.9835], ["Cl", "8j", 0.0225, 0.2476, 0.3128]], "relaxed_in": "r²SCAN+U+rVV10 (U = 2.5 eV on Fe)", "starting_structure": "a calculated one from the Alexandria database"}, "ground_state": {"method": "r²SCAN+U+rVV10", "program": "dft", "energy_above_hull_meV_per_atom": 48}, "notes_on_the_results": {"notes": ["By their coarse meshes of k-points, the list's energies can be several meV off.", "The polarisation is averaged over about 0.1 eV, and is negative since it favours the minority spin.", "The crystal's relaxation began in space group R-3m with 13 atoms in the primitive cell, and didn't keep that symmetry.", "The magnetic order is undecided, since the lowest states are too close to rank with confidence. One of them has opposed spins and no net moment, and the values are for another.", "This is the lowest state found from 13 collinear starts. The list's distances and energies, per Fe, are from rougher runs with fewer k-points, on the structure relaxed from parallel spins. With the full k-points, and relaxed only where that promised a gain, the best other state lies 0.1 meV per Fe higher. The list leaves out further states, from +1.0 up.", "The electrons with a U may settle in several states, and this is the lowest that a search found in this cell. The orbitals with a U have less symmetry than the starting structure, and the atoms were free to follow. A run that starts from free atoms' orbitals, with high parallel spins, ends instead in another metallic state. That lies 31 meV per atom above the lowest state that a search of the orbitals finds, with both on a starting guess that a learned potential had relaxed and DFT hadn't.", "It is a half-metal, with its gap in the majority spin.", "The crystal comes out as a metal with its U, which suits insulators: a U favours moments, and an order of charges or orbitals that would open a gap can be missed."]}}